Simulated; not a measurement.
{"formula": "Cs2MgNp2Se6", "space_group": "C2/m", "property": "refractive index and optical absorption", "method": {"name": "r²SCAN+rVV10 by independent particles, moved to HSE06's gap, without excitons, local fields, phonons or spin–orbit coupling", "program": "dft", "known_error": "We have no test on magnets, and in our tests on 54 other crystals with direct gaps over 1.2 eV, it missed the refractive index measured below the gap by 3% on average."}, "notes": ["In a magnet one shift for all transitions is crude, and those within an ion's own shell, which colour many such crystals, are missing. With Np, spin–orbit coupling could lower the edge by anything from almost nothing to about 1.2 eV, and no value from this spectrum is corrected for that. If p, d or f levels of Np form a band edge, spin–orbit coupling mixes them, which can brighten a weak or forbidden transition, though not one that parity forbids, and can shrink the spread between polarisations. r²SCAN+rVV10 misplaces the f levels of Np, so the transitions from or to them are unreliable.", "Spin–orbit coupling, which is left out, splits a partly filled f shell, and may change the gap and this spectrum markedly.", "The onsets share the error of HSE06's gap. We have no test on such magnets, and in our tests on four magnetic dioxides of actinides HSE06 missed the measured gap by 0.3 eV on average.", "The remaining notes are on the crystal's structure and ground state.", "A partly filled 5f shell has several states in r²SCAN, and a calculation can end in one that is up to 0.1 eV per atom above the lowest, with another gap and another ranking of the magnetic orders.", "The ground state's moments on neptunium are the spins alone, without the orbital moments that spin–orbit coupling brings. The real moments on neptunium, and their order, may be quite different, or they may vanish.", "r²SCAN puts the filled 5f levels of neptunium too high and the empty ones too low, so the real gap may be much wider than r²SCAN's.", "r²SCAN+rVV10 can choose the wrong magnetic order, or give one to a crystal that really has none."], "values": {"refractive_index_at_long_wavelengths": 2.25, "electronic_permittivity": 5.07, "refractive_index_at_589_nm": 2.43, "refractive_index_at_589_nm_by_polarisation": {"perpendicular to the ab plane": 2.24, "at 31° from b": 2.5, "at 31° from a": 2.53}, "birefringence_at_long_wavelengths": 0.179, "birefringence_at_589_nm": 0.291, "abbe_number": null, "onset_of_direct_absorption_at_1_per_μm_eV": 2.38, "onset_above_band_gap_eV": 0.04, "onset_of_direct_absorption_at_10_per_μm_eV": 3.18, "direct_absorption_at_589_nm_per_μm": 0, "efficiency_of_an_ideal_solar_cell_0.5_μm_thick_by_direct_absorption_percent": 13.8}, "structure": {"cell": {"a": 7.129, "b": 12.297, "c": 8.79, "beta": 105.46}, "sites": [["Cs", "4g", 0, 0.1657, 0], ["Mg", "2c", 0, 0, 0.5], ["Np", "4h", 0, 0.3332, 0.5], ["Se", "4i", 0.2717, 0, 0.3194], ["Se", "8j", 0.226, 0.1653, 0.6813]], "relaxed_in": "r²SCAN+rVV10", "starting_structure": "a calculated one from the Alexandria database"}, "ground_state": {"method": "r²SCAN+rVV10", "program": "dft", "energy_above_hull_meV_per_atom": 24, "magnetic_order": "antiferromagnetic"}, "notes_on_the_results": {"notes": ["Every transition is moved up by 1.12 eV, which makes the least direct gap 2.38 eV, as in HSE06. The band gap in HSE06 is 2.34 eV, and without phonons nothing is absorbed between the two.", "The transition across r²SCAN+rVV10's least direct gap is weak: its Kane energy 2|p|²/m is 0.01 eV, as a mean over polarisations. The first transition at that point whose mean Kane energy is 1 eV or more lies 2.70 eV higher.", "Some polarisation reaches 1 per μm at 2.38 eV, and at 2.69 eV all of them do, a spread of 0.32 eV. The first polarisation lies at 36° from a and the last at 16° from c, 89° apart.", "Up to 9 eV, the mean ε₂, smoothed by 0.1 eV, has peaks of 4.6 at 4.5 eV, 6.1 at 5.4 eV and 6.8 at 8.1 eV.", "The mean index rises by 0.1403 from 656 to 486 nm, for an Abbe number of 10.2, which doesn't count, since the crystal absorbs at or near those wavelengths.", "Sunlight (AM1.5G) offers 8.3 mA/cm² above the band gap of 2.34 eV, of which a film 500 nm thick on a mirror, with no reflection at its front, absorbs 7.3. With only the radiative loss of a perfect absorber with that gap, a film's efficiency would be 13.8%."]}, "run_times": {"this_property": ["HSE06 single point with band energies, 2 runs (22 atoms, 12 k-points, bands at 9 k-points, spin-polarised): 21 to 23 min each on 32 vCPUs (Intel Xeon).", "PBEsol+U single point, 2 runs (22 atoms, 4 k-points, spin-polarised): 41 s to 2.1 min each on 4 vCPUs (Intel Xeon).", "PBEsol+U single point (22 atoms, 4 k-points, spin-polarised): 77 s on 16 vCPUs (Intel Xeon).", "PBEsol+U search for the lowest filling of the orbitals (22 atoms, 4 k-points, spin-polarised, light settings): 14 min on 4 vCPUs (Intel Xeon).", "r²SCAN+rVV10 single point with independent-particle optics, 2 runs (22 atoms, 140 k-points, spin-polarised): 24 min (1 k-point for the optics, 85 empty bands) and 77 min (175 empty bands, k·p interpolation between the k-points) on 32 vCPUs (Intel Xeon).", "Together these used 79 vCPU-hours."]}}